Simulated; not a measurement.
{"material": "Sc3RuC4", "space_group": "C2/m (12)", "method": "Plane-wave PAW DFT in our DFT code, on a perfect, fully ordered crystal, which may really be disordered, or stable only at another pressure or temperature. The main method, r²SCAN, relaxed it at 0 K within its space group, and searched its primitive cell for a lower electronic or magnetic state. Its Fermi surface is in r²SCAN, PBEsol, LAK (the meta-GGA of Lebeda, Aschebrock and Kümmel), HSE06 and r²SCAN with spin–orbit coupling, all from that structure and any moments, with no further search. Spin–orbit coupling is left out unless it's named. The interpolated bands were cut into sheets at a row of energies, for a thermal mean at 295 K, and Chambers's formula was summed over the electrons' semiclassical orbits on them, without magnetic breakdown. Except in any section on phonons, the scattering isn't calculated. Every state is assumed to have either the same mean free path λ or the same relaxation time, whose size then cancels from the weak-field Hall coefficient.", "definitions": "The Hall tensor R is that of E = (R B) × J, and is negative for electrons. Its mean is a third of its trace. The Hall density is 1/|eR|, from that mean, and counts the carriers only for a single round pocket. ρλ is the resistivity times an equal path, and its mean is that of the mean conductivity. The Hall mobility is the size of the mean R over the mean resistivity, so in an anisotropic metal it mixes directions. It's left out where the anisotropy is extreme, or puts it above the mobility for every choice of axes. The ballistic conductance is per area of the named plane. x lies along a, y in the plane of a and b, and z at right angles to both.", "tests": "Our tests, as shares of a Hall tensor's largest component (or of 0.5e-10 m³/C, if that is more), for assumed scattering: in the main method, finer meshes and sheets moved about 4,000 metals' tensors at 0 K by a median 0.3%, about one in 100 by over 10%, and the worst by 56%. Our own sum over the triangles stands in for the orbits where the usual sheets failed, where ρλ differs over tenfold between directions, or where the tensors at 0 and 295 K lie very far apart. In PBEsol, VASP with BoltzTraP2 repeated 131 cells of up to 8 atoms within a median 2.5% for equal paths and 5% for equal times, though a tenth were over about 20% off, and the worst 73%. The finer settings moved the mean transverse magnetoresistance at 100 T nm by a median 0.3% of itself and up to 20%, where it's over 0.001%. HSE06's k-mesh is twice as coarse as the others', and neither it nor the phonons' meshes were tested.", "lab_check": "Our Hall coefficients missed their lab check, which was fixed beforehand for equal paths. In 15 nonmagnetic compounds at room temperature, two of them silicides and none an aluminide, the main method's differed from the measured ones by a median 59%, with one sign wrong, and 5 of 14 elements' signs were wrong too. For equal times the compounds' differed by 57%, with no sign wrong. With the phonons' own scattering they differed by 39%, with no sign wrong, in the 14 that gave a value. Most of the measurements are of films or were read off figures, and three doubtful ones were left out. Other studies of three of our worst misses, which we looked for only afterwards, differ from those used by up to tenfold and lie nearer to ours, so these figures may overstate our errors up to twofold.", "doubts": ["Some of these results are doubtful; see the notes after them."], "with_the_phonons'_scattering": "Its phonons weren't calculated, so its stability is unchecked too.", "Hall_coefficient_at_295_K_for_assumed_scattering_1e-10_m3_C": {"r²SCAN": {"equal_mean_free_paths": {"xx": 3.94, "xz": 3.54, "yy": 0.551, "zx": 3.05, "zz": -8.46, "mean": -1.32}, "equal_relaxation_times": {"xx": 4.96, "xz": 0.869, "yy": 7.49, "zx": 0.523, "zz": 0.609, "mean": 4.35}}, "PBEsol": {"equal_mean_free_paths": {"xx": 2.6, "xz": 1.89, "yy": -4.28, "zx": 1.7, "zz": -4.29, "mean": -1.99}, "equal_relaxation_times": {"xx": 4.16, "xz": 0.254, "yy": 3.27, "zx": 0.116, "zz": 2.2, "mean": 3.21}}, "LAK": {"equal_mean_free_paths": {"xx": 4.61, "xz": 4.29, "yy": 1.66, "zx": 3.6, "zz": -10.1, "mean": -1.27}, "equal_relaxation_times": {"xx": 5.23, "xz": 0.89, "yy": 10.0, "zx": 0.403, "zz": 0.587, "mean": 5.29}}, "HSE06": {"equal_mean_free_paths": {"xx": 4.08, "xz": 7.48, "yy": 0.436, "zx": 5.96, "zz": -20.7, "mean": -5.41}, "equal_relaxation_times": {"xx": 5.44, "xz": 0.467, "yy": 12.3, "zx": -0.545, "zz": 1.56, "mean": 6.45}}, "r²SCAN with spin–orbit coupling": {"equal_mean_free_paths": {"xx": 5.77, "xz": 3.53, "yy": 1.76, "zx": 3.0, "zz": -6.69, "mean": 0.279}, "equal_relaxation_times": {"xx": 7.19, "xz": 0.816, "yy": 9.62, "zx": 0.386, "zz": 2.51, "mean": 6.44}}}, "its_mean_for_equal_paths": {"sign": "The methods disagree on its sign.", "range_across_methods_1e-10_m3_C": 5.69, "as_percent_of_their_mean_size": 280.0, "equal_times_give_the_opposite_sign_in": ["r²SCAN", "PBEsol", "LAK", "HSE06"]}, "by_band_in_r²SCAN_for_equal_paths": {"about": "The bands near the Fermi level, upwards in energy, but for those with next to no part. Two that a screw axis sticks together on a face of the zone count as one.", "bands": [{"percent_of_the_conductivity": 55.5, "part_of_the_mean_Hall_coefficient_1e-10_m3_C": 8.54}, {"percent_of_the_conductivity": 44.5, "part_of_the_mean_Hall_coefficient_1e-10_m3_C": -9.86}]}, "magnetoresistance": {"about": "The rise of the resistivity in a field, in % and to no finer than 0.001, for equal paths. It depends only on the field times the path. A mean is over fields and currents along x, y and z. These values have no lab check.", "transverse_mean": {"r²SCAN": {"100 T nm": 1.9, "1000 T nm": 55.0}, "PBEsol": {"100 T nm": 2.0, "1000 T nm": 58.0}, "LAK": {"100 T nm": 2.0, "1000 T nm": 53.0}, "HSE06": {"100 T nm": 2.3, "1000 T nm": 61.0}, "r²SCAN with spin–orbit coupling": {"100 T nm": 1.6, "1000 T nm": 52.0}}, "longitudinal_mean": {"r²SCAN": {"100 T nm": 0.89, "1000 T nm": 16.0}, "PBEsol": {"100 T nm": 0.89, "1000 T nm": 17.0}, "LAK": {"100 T nm": 0.95, "1000 T nm": 16.0}, "HSE06": {"100 T nm": 1.0, "1000 T nm": 17.0}, "r²SCAN with spin–orbit coupling": {"100 T nm": 0.67, "1000 T nm": 14.0}}, "in_r²SCAN_at_100_T_nm": {"field along x": {"current along x": 1.1, "current along y": 2.7, "current along z": 2.6}, "field along y": {"current along x": 0.86, "current along y": 0.41, "current along z": 0.64}, "field along z": {"current along x": 2.7, "current along y": 2.1, "current along z": 1.2}}}, "Fermi_surface": {"r²SCAN": {"rho_lambda_1e-16_ohm_m2": {"xx": 58.5, "xz": 5.66, "yy": 14.1, "zx": 5.66, "zz": 45.1, "mean": 27.1}, "mean_speed_1e5_m_s": 4.17, "ballistic_conductance_1e15_S_m2": {"(001)": 0.211, "(100)": 0.156, "(010)": 0.418, "(110)": 0.401, "(101)": 0.188, "(011)": 0.36, "(111)": 0.338}}, "PBEsol": {"rho_lambda_1e-16_ohm_m2": {"xx": 47.4, "xz": 3.03, "yy": 13.7, "zx": 3.03, "zz": 40.4, "mean": 25.2}, "mean_speed_1e5_m_s": 3.85, "ballistic_conductance_1e15_S_m2": {"(001)": 0.231, "(100)": 0.184, "(010)": 0.437, "(110)": 0.419, "(101)": 0.211, "(011)": 0.379, "(111)": 0.357}}, "LAK": {"rho_lambda_1e-16_ohm_m2": {"xx": 66.4, "xz": 8.19, "yy": 14.6, "zx": 8.19, "zz": 45.7, "mean": 28.2}, "mean_speed_1e5_m_s": 4.24, "ballistic_conductance_1e15_S_m2": {"(001)": 0.205, "(100)": 0.141, "(010)": 0.404, "(110)": 0.386, "(101)": 0.181, "(011)": 0.347, "(111)": 0.325}}, "HSE06": {"rho_lambda_1e-16_ohm_m2": {"xx": 93.6, "xz": 16.5, "yy": 16.3, "zx": 16.5, "zz": 49.1, "mean": 31.8}, "mean_speed_1e5_m_s": 4.87, "ballistic_conductance_1e15_S_m2": {"(001)": 0.192, "(100)": 0.109, "(010)": 0.364, "(110)": 0.345, "(101)": 0.164, "(011)": 0.311, "(111)": 0.29}}, "r²SCAN with spin–orbit coupling": {"rho_lambda_1e-16_ohm_m2": {"xx": 61.3, "xz": 6.28, "yy": 15.5, "zx": 6.28, "zz": 46.0, "mean": 29.2}, "mean_speed_1e5_m_s": 4.15, "ballistic_conductance_1e15_S_m2": {"(001)": 0.202, "(100)": 0.147, "(010)": 0.382, "(110)": 0.367, "(101)": 0.18, "(011)": 0.331, "(111)": 0.311}}}, "at_0_K": {"Hall_coefficient_1e-10_m3_C": {"r²SCAN": {"equal_mean_free_paths": {"xx": 3.92, "xz": 4.42, "yy": 0.939, "zx": 3.83, "zz": -11.4, "mean": -2.18}, "equal_relaxation_times": {"xx": 5.08, "xz": 1.06, "yy": 7.93, "zx": 0.682, "zz": 0.212, "mean": 4.41}}}, "largest_change_of_a_component_with_finer_meshes_and_sheets_in_r²SCAN": {"equal_mean_free_paths": {"1e-10_m3_C": 0.009, "percent_of_the_largest_component": 0.1}, "equal_relaxation_times": {"1e-10_m3_C": 0.042, "percent_of_the_largest_component": 0.5}}}, "copper_calculated_likewise": {"Hall_coefficient_at_295_K_1e-10_m3_C": {"with_the_phonons'_scattering": {"r²SCAN": -0.399, "PBEsol": -0.389, "RPBE": -0.477}, "equal_mean_free_paths": {"r²SCAN": -0.357, "PBEsol": -0.358, "LAK": -0.35, "HSE06": -0.375}, "equal_relaxation_times": {"r²SCAN": -0.452, "PBEsol": -0.453, "LAK": -0.444, "HSE06": -0.472}}, "transverse_magnetoresistance_at_100_T_nm_percent": {"r²SCAN": 0.027, "PBEsol": 0.027, "LAK": 0.027, "HSE06": 0.028}}, "structure_in_r²SCAN": {"conventional_cell": {"lengths_A": [12.8024, 4.4737, 6.6717], "angles_deg": [90.0, 105.12, 90.0]}, "primitive_vectors_A": [[6.4012, -2.2369, 0.0], [6.4012, 2.2369, 0.0], [-1.74, 0.0, 6.4408]], "fractional_sites": [["Sc", 0.0, 0.0, 0.0], ["Sc", 0.0, 0.0, 0.5], ["Sc", 0.3094, 0.3094, 0.4044], ["Sc", 0.6906, 0.6906, 0.5956], ["Sc", 0.3113, 0.3113, 0.906], ["Sc", 0.6887, 0.6887, 0.094], ["Ru", 0.4997, 0.4997, 0.2636], ["Ru", 0.5003, 0.5003, 0.7364], ["C", 0.9691, 0.288, 0.315], ["C", 0.712, 0.0309, 0.685], ["C", 0.0309, 0.712, 0.685], ["C", 0.288, 0.9691, 0.315], ["C", 0.9704, 0.2885, 0.8139], ["C", 0.7115, 0.0296, 0.1861], ["C", 0.0296, 0.7115, 0.1861], ["C", 0.2885, 0.9704, 0.8139]]}, "notes_on_the_results": {"doubts": ["In HSE06 the program warned of a possible lower state, with a gap or unpaired spins, though true metals can get that warning too. None was searched for.", "The mean Hall coefficient's sign depends on the scattering: r²SCAN's for equal paths is the opposite of that for equal times, and so may be wrong.", "In r²SCAN its bands' parts of the mean Hall coefficient for equal paths nearly cancel, so unequal scattering could change even its sign.", "In r²SCAN its ρλ differs 4.3-fold between directions, so a polycrystal's Hall coefficient can lie far from this mean."]}, "run_times": ["r²SCAN relaxation of the crystal, with a search for lower electronic states, in our DFT code (16 atoms): 1,186 s on 32 vCPUs (Intel Xeon).", "r²SCAN Fermi sheets at 295 K, with their orbits in a magnetic field, in our DFT code (16 atoms): 220 s on 16 vCPUs (AMD EPYC 9755).", "r²SCAN Fermi sheets at 0 K, with their orbits in a magnetic field, in our DFT code, 2 runs (16 atoms): 67 to 206 s each on 16 vCPUs (AMD EPYC, AMD EPYC 9755).", "PBEsol Fermi sheets at 295 K, with their orbits in a magnetic field, in our DFT code (16 atoms): 262 s on 16 vCPUs (Intel Xeon).", "LAK Fermi sheets at 295 K, with their orbits in a magnetic field, in our DFT code (16 atoms): 225 s on 16 vCPUs (AMD EPYC 9755).", "HSE06 Fermi sheets at 295 K, with their orbits in a magnetic field, in our DFT code (16 atoms): 289 s on 16 vCPUs (AMD EPYC).", "r²SCAN with spin–orbit coupling Fermi sheets at 295 K, with their orbits in a magnetic field, in our DFT code (16 atoms): 399 s on 16 vCPUs (AMD EPYC 9755)."]}